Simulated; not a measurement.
{"formula": "Rb2Cu(SO4)2·6H2O", "space_group": "P2_1/c", "property": "band gap and magnetic moments under pressure", "method": {"name": "r²SCAN, from cells of slightly less and more volume with the shape and atoms relaxed, at 0 K", "program": "dft", "known_error": "In our tests of r²SCAN on nine mostly stiff crystals without moments, the gap's dE/d ln V was on average 1.0 eV from the measured one and its dE/dP 7 meV per GPa, though a soft crystal's error per GPa can be many times that, and those tests say nothing of a magnet's slopes."}, "notes": ["The remaining notes are on the crystal's structure and ground state.", "r²SCAN can choose the wrong magnetic order, or give one to a crystal that really has none."], "caution": "The crystal's structure or ground state is in some doubt; see the notes after the results.", "values": {"gap_slope_with_pressure_meV_per_GPa": -66.3, "gap_slope_with_log_volume_eV": 1.77, "least_direct_gap_slope_with_log_volume_eV": 1.77, "log_moment_slope_with_log_volume": null, "hydrostatic_bulk_modulus_GPa": 26.7}, "structure": {"cell": {"a": 6.212, "b": 12.287, "c": 9.237, "beta": 105.03}, "sites": [["Rb", "4e", 0.3476, 0.1509, 0.6171], ["Cu", "2a", 0, 0, 0], ["H", "4e", 0.01, 0.6919, 0.6723], ["H", "4e", 0.082, 0.1238, 0.2297], ["H", "4e", 0.077, 0.6015, 0.7935], ["H", "4e", 0.3102, 0.6398, 0.5337], ["H", "4e", 0.3136, 0.091, 0.1967], ["H", "4e", 0.3262, 0.5599, 0.403], ["S", "4e", 0.2744, 0.6378, 0.1122], ["O", "4e", 0.0254, 0.1175, 0.8041], ["O", "4e", 0.0553, 0.6683, 0.1373], ["O", "4e", 0.1576, 0.1119, 0.1498], ["O", "4e", 0.2433, 0.5727, 0.9743], ["O", "4e", 0.2867, 0.5634, 0.4998], ["O", "4e", 0.402, 0.5712, 0.2414], ["O", "4e", 0.4047, 0.7374, 0.1025]], "relaxed_in": "r²SCAN", "starting_structure": "a measured one from the Crystallography Open Database"}, "ground_state": {"method": "r²SCAN", "program": "dft", "energy_above_hull_meV_per_atom": 0, "band_gap_eV": 1.48, "magnetic_order": "ferromagnetic", "kind_of_order_is_decided_in_this_method": false}, "notes_on_the_results": {"notes": ["With 2% less and more volume (steps of 0.02 in ln V), and the shape and atoms relaxed, in the same magnetic order, the pressure changes by +0.56 and −0.51 GPa, which is a bulk modulus of 26.7 GPa. Each 1% of volume changes a by 0.27%, b by 0.36% and c by 0.31%, and the angles too.", "The r²SCAN gap changes by −35 meV when squeezed and by +36 meV when stretched, so dE/d ln V is 1.77 eV and dE/dP is −66.3 meV per GPa.", "The gap stays direct, so the least direct gap has nearly the same slope.", "The moments are too weak for a slope, at 0.035 μB per atom. From the squeezed cell to the stretched one, the integral of the spin density's size is 0.035, 0.035 and 0.035 μB per atom.", "The remaining notes are on the crystal's structure and ground state.", "The magnetic order is undecided, since the lowest states are too close to rank with confidence.", "Without a U, the gap in r²SCAN of a compound with moments on an open d shell can be several times too narrow."]}, "run_times": {"this_property": ["r²SCAN relaxation in a fixed cell, 9 runs (62 atoms, 63 k-points, spin-polarised): from 40 s (2 steps) to 2.2 min (6 steps) on 16 vCPUs (AMD EPYC), summing to 14 min.", "r²SCAN single point with band energies, 3 runs (62 atoms, 63 k-points, spin-polarised): from 42 s to 56 s (both of those: bands at 34 k-points) on 16 vCPUs (AMD EPYC), summing to 2.6 min.", "Together these used 4.5 vCPU-hours."]}}